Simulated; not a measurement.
{"step": "IrCp(CO)* → Ir(Cp)* + CO*", "abbreviations": {"Cp": "cyclopentadienyl, C5H5"}, "face": "Ir(111)", "about": "Part of a network of reactions for the thermal atomic layer deposition of Ir on itself. The slab was cut from the crystal at rev-vdW-DF2's lattice (a = 3.859 Å), and is 11.1 Å thick, with its lowest 67% of atoms held. In rev-vdW-DF2's tests of this slab with Cl, CO and an adatom, a finer k-mesh than the energies' moved an energy of adsorption by up to 0.02 eV (1.0%), a wider cell (where the site was the same) by 0.05 eV (2.3%), and more held layers by 0.06 eV (2.9%), where the percentages are of those energies' mean size.", "method": "Plane-wave PAW DFT in our DFT code. rev-vdW-DF2 made the structures and vibrations, from starts that learned potentials proposed, and r²SCAN+rVV10, optB88-vdW and RPBE are single points on those structures. optB88-vdW is close kin to rev-vdW-DF2, so their agreement shows little, and RPBE has no dispersion, so it binds large fragments too weakly. A star marks what is adsorbed. Each fragment is alone in its cell on a clean face, where a film that grows is crowded and rough. Energies are electronic, with no zero-point energy unless they say so. The slab is Ir96, with its lowest 64 atoms held, in a cell of 1.03 nm² by 30 Å, with a dipole correction. Its k-mesh is 2×2 shifted for structures and 3×3 shifted for energies, which are extrapolated from a Gaussian smearing of 0.2 eV. Each energy had a search for lower electronic states. rev-vdW-DF2's also tested for a magnet, and the other methods have spin only where it found one. Wavenumbers are with the slab held still, so by the reduced mass the stretch of a bond to one of its atoms is too low, by up to about half where that atom is much the lighter. Reactants and products are each at their lowest found, and apart, from runs that aren't among those timed here. Atoms count as bonded within 1.22 times the sum of their covalent radii plus 0.1 Å, and hollows of different stacking aren't told apart.", "search": "The learned potential PET-MAD began 18 scans and 40 guesses with the bonds half made, and refined the lowest, which it also tried at 24 other places. Another learned potential climbed from 32 copies of the lowest tops. DFT tried 2 of the lowest paths, and a lower one may exist. Moves between sites and conformers are taken to be faster than the step. One calculator jumped between all these structures, which is the likely cause of any warning on its trajectory's energy.", "known_errors": ["Against 15 barriers of small molecules on Ru, Rh, Ir and NiAl, derived from measurements (three are those of functionals that match molecular beams, one of them RPBE), the mean absolute error was 0.41 eV (46% of the mean size) in rev-vdW-DF2, 0.50 (55%) in r²SCAN+rVV10, 0.35 (39%) in optB88-vdW and 0.16 (18%) in RPBE. On average rev-vdW-DF2 put the 7 from the gas 0.56 eV (77%) too low, the 5 splittings on the surface 0.29 eV (31%) too low and the 3 recombinations 0.28 eV (22%) too high. In rev-vdW-DF2, 29 differences between them of over 0.2 eV (0.87 on average) were 58% off, and 86% had the right sign. So rev-vdW-DF2 missed our pass mark (0.2 eV and 25%, with differences under 50% off and 85% right in sign). RPBE met it. Trends between faces are barely tested. No measured case had a halogen, a precursor or a large ligand, or was on Mo or a silicide.", "In all 26 whole reactions that were checked against tabulated enthalpies (of metal halides, carbonyls and RuO₄), all four methods put the way from the gaseous precursor to the film too far uphill, by a mean 1.6 to 1.9 eV a molecule (47% to 57% of the mean size). Their spread doesn't show this error, and how it's shared among the steps is unknown.", "A random 162 steps were searched again on PET-MAD alone, about three times as hard and from another seed. In rev-vdW-DF2 its top was over 0.1 eV lower (about 14% of a typical barrier) in 24, and that much higher in 11. Only 10 of the lower ones were converged saddles that lead to the products, and those were at most 0.5 eV lower.", "As a test of the program alone, VASP made r²SCAN+rVV10 single points on the same structures for 1099 steps of smaller fragments without spin. Its barriers differed from our DFT code's by a mean 0.004 eV (0.6% of their mean size), and by at most 0.03."], "outcome": "The top is a saddle that was converged on DFT's forces, with a negative curvature along its mode. DFT relaxations from its two sides gave the structures before and after it. Those could stop at 0.05 eV/Å, so either may be a shelf and no true minimum.", "top_above_the_reactants_eV": {"rev-vdW-DF2": 0.06, "r²SCAN+rVV10": 0.03, "optB88-vdW": 0.05, "RPBE": 0.04, "range": "0.03 eV, of values near zero (0.03 eV without RPBE)"}, "reaction_energy_eV": {"rev-vdW-DF2": -0.37, "r²SCAN+rVV10": -0.42, "optB88-vdW": -0.39, "RPBE": -0.55, "range": "0.18 eV, 42% of their mean size (0.05 eV without RPBE)", "signs": "agree"}, "rates": {"about": "By transition-state theory, at kT/h over the highest in free energy of the top and the two sides, with no tunnelling, diffusion or count of equivalent paths. Where two fragments meet, a constant is per site, and is to be multiplied by both coverages. The adsorbate's atoms vibrate harmonically on a rigid slab, with imaginary modes and those under 50 cm⁻¹ raised to that, which understates the entropy of what is loosely bound.", "°C": [200, 300, 400], "forward": {"rev-vdW-DF2_zero_point_change_to_the_top_eV": -0.01, "rev-vdW-DF2_prefactor_over_the_top_at_300_°C_per_s": "3.6e+12", "log10_rate_constant_per_s": {"rev-vdW-DF2": [12.0, 12.1, 12.2], "r²SCAN+rVV10": [12.3, 12.3, 12.4], "optB88-vdW": [12.1, 12.2, 12.3], "RPBE": [12.2, 12.3, 12.3], "range": [0.3, 0.2, 0.2], "range_without_RPBE": [0.3, 0.2, 0.2]}}, "backward": {"rev-vdW-DF2_zero_point_change_to_the_top_eV": -0.01, "rev-vdW-DF2_prefactor_over_the_top_at_300_°C_per_s": "6.3e+11", "log10_rate_constant_per_s": {"rev-vdW-DF2": [7.3, 8.1, 8.6], "r²SCAN+rVV10": [7.1, 7.9, 8.5], "optB88-vdW": [7.2, 8.0, 8.6], "RPBE": [5.6, 6.7, 7.4], "range": [1.7, 1.4, 1.2], "range_without_RPBE": [0.2, 0.2, 0.1]}}}, "in_rev-vdW-DF2": {"apart": {"IrCp(CO)*": "Ir to 3 Ir; C to 1 Ir", "Ir(Cp)*": "Ir to 3 Ir", "CO*": "C to 1 Ir"}, "along_the_path": {"before": {"eV_against_the_top_on_the_structures_mesh": -0.05, "parting_Ir1–C12_Å": 2.11, "bonded": "Ir to 3 Ir; C to 1 Ir"}, "top": {"eV_against_the_top_on_the_structures_mesh": 0.0, "parting_Ir1–C12_Å": 2.47, "bonded": "Ir to 3 Ir; C to 1 Ir"}, "after": {"eV_against_the_top_on_the_structures_mesh": -0.25, "parting_Ir1–C12_Å": 3.48, "bonded": "Ir to 3 Ir; C to 1 Ir"}}, "at_the_top": {"bonds_to_the_slab_Å": {"Ir1–Ir(s)": [2.53, 2.54, 2.83], "C12–Ir(s)": [1.87]}, "own_bonds_Å": {"Ir1–C2": 2.23, "Ir1–C4": 2.21, "C2–C4": 1.43, "Ir1–C6": 2.19, "C4–C6": 1.44, "Ir1–C8": 2.22, "C6–C8": 1.44, "Ir1–C10": 2.24, "C2–C10": 1.45, "C8–C10": 1.43, "Ir1–C12": 2.47, "C12–O13": 1.17}, "bader_charge_e": 0.16, "bader_charges_e": {"Ir1": 0.31, "C2": -0.08, "C4": -0.07, "C6": -0.09, "C8": -0.07, "C10": -0.08, "C12": 0.88, "O13": -1.12}, "work_function_eV": {"clean": 5.75, "with_it": 4.51}, "d_band_centre_of_the_bonded_atoms_when_clean_eV": -2.13, "largest_move_of_a_slab_atom_Å": 0.3, "wavenumbers_cm-1": "95i 44 54 55 70 90 120 153 307 312 324 369 450 505 546 558 801 803 818 822 850 893 895 974 992 1039 1040 1093 1238 1326 1333 1384 1405 1889 3118 3145 3148 3156 3164", "structure_Å": "Ir1 0.00 0.00 2.10; C2 0.16 -0.72 4.20; H3 -0.25 -1.68 4.53; C4 1.46 -0.50 3.68; H5 2.24 -1.24 3.53; C6 1.56 0.90 3.33; H7 2.44 1.39 2.91; C8 0.31 1.53 3.66; H9 0.07 2.58 3.50; C10 -0.56 0.54 4.19; H11 -1.59 0.68 4.51; C12 -2.14 -1.22 2.14; O13 -2.62 -1.49 3.18; Ir(s) -1.90 -1.09 0.30; Ir(s) 0.90 -1.16 0.03; Ir(s) -0.57 1.36 0.03"}}, "run_times": ["a search for a fragment's poses with the learned potential PET-MAD (109 atoms): 1,294 s on 16 vCPUs (AMD EPYC).", "a search for a step's saddles with the learned potential PET-MAD (109 atoms): 1,656 s on 16 vCPUs (AMD EPYC).", "rev-vdW-DF2 search for a saddle and its ends in our DFT code, with the learned potential PET-MAD choosing the steps (109 atoms): 1,481 s on 16 vCPUs (AMD EPYC).", "rev-vdW-DF2 relaxation of a slab in our DFT code (96 atoms): 58 s on 16 vCPUs (AMD EPYC).", "rev-vdW-DF2 single point on a slab in our DFT code, with a search for lower electronic states, 3 runs (96 to 109 atoms): 37 to 799 s each on 16 vCPUs (AMD EPYC).", "r²SCAN+rVV10 single point on a slab in our DFT code, with a search for lower electronic states, 2 runs (96 to 109 atoms): 276 to 410 s each on 16 vCPUs (AMD EPYC).", "optB88-vdW single point on a slab in our DFT code, with a search for lower electronic states, 2 runs (96 to 109 atoms): 70 to 148 s each on 16 vCPUs (AMD EPYC).", "RPBE single point on a slab in our DFT code, with a search for lower electronic states, 2 runs (96 to 109 atoms): 52 to 111 s each on 16 vCPUs (AMD EPYC).", "searches for saddles and their ends with a learned potential, and not DFT (109 atoms): 25 s on one shared H100.", "rev-vdW-DF2 force constants of an adsorbate by finite differences in our DFT code, 3 runs (109 atoms): 931 to 1,207 s each on 16 vCPUs (AMD EPYC)."]}